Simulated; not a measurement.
{"formula": "Ca3Pd2As4", "space_group": "C2/m", "property": "orbital make-up of the electronic states", "method": {"name": "r²SCAN, with Löwdin's projections of the states", "program": "our DFT code", "known_error": "In our tests on 61 crystals, our DFT code and VASP agreed within 0.05 eV on a centre and 1 point on a share nine times in ten, but another choice of orbitals often changes a share by 10 to 60% of itself, and typically moves a centre by 0.1 eV, or by 0.3 for an early metal's d and 0.7 for a metal's p."}, "notes": ["Our DFT code projects the states on free atoms' orbitals, made orthogonal by Löwdin's method, and our own script averages over energy, so counts and shares are approximate.", "A shell's centre is the mean energy of the middle 80% of its filled states, over all its element's atoms, and its marks are the means around their 10% and 90% points. Its count includes its share of the bonds, so a formally empty shell has one too.", "Energies are from the Fermi level, and states are counted down to −12 eV, or −17 for As 4s and As 4p. A shell may have gaps between its marks, so its centre is a mean and needn't be a level. Weight in a distant band can pull a mark far out, and the centre too.", "Densities of states are of both spins, and are converged to about 5%, except beside narrow peaks and in dips. Those at the Fermi level are averaged over about 0.1 eV, so beside a steep edge they take in its tail.", "The rest of the states lies in shells that aren't named, such as most elements' outer s, or in no orbital, as between the atoms. Most metals' empty p shells aren't projected on, so their neighbours' counts and shares take in part of that weight.", "The empty d shell of Ca is projected on for the shares, and not for the counts.", "The d shell of Ca is wide enough to take in part of the neighbours' states, so its weight at the Fermi level can be too high."], "values": {"filled_shells": {"Pd 4d": {"electrons_per_atom": 9.4, "centre_eV": -3.2, "lower_mark_eV": -4.8, "upper_mark_eV": -1.6}, "As 4s": {"electrons_per_atom": 1.7, "centre_eV": -11.24, "lower_mark_eV": -13.1, "upper_mark_eV": -5.8}, "As 4p": {"electrons_per_atom": 4.0, "centre_eV": -3.28, "lower_mark_eV": -6.2, "upper_mark_eV": -0.7}}, "states_at_the_fermi_level_per_eV_per_atom": 0.37, "mean_states_per_eV_per_atom_in_ranges_from_the_fermi_level": {"−1.5 to 0 eV": 0.46, "−0.3 to 0 eV": 0.42, "0 to 0.3 eV": 0.26, "0 to 1.5 eV": 0.2}, "shares_at_the_fermi_level_percent": {"As 4p": 53, "Pd 4d": 20, "Ca 3d": 20, "As 4s": 2, "the rest": 6}, "states_at_the_fermi_level_per_eV_per_atom_of_its_element": {"Ca 3d": 0.22, "Pd 4d": 0.33, "As 4s": 0.013, "As 4p": 0.43}}, "structure": {"cell": {"a": 10.943, "b": 4.385, "c": 8.264, "beta": 101.15}, "sites": [["Ca", "2a", 0, 0, 0], ["Ca", "4i", 0.3371, 0, 0.3349], ["Pd", "4i", 0.3912, 0, 0.7168], ["As", "4i", 0.0584, 0, 0.3852], ["As", "4i", 0.2784, 0, 0.9398]], "relaxed_in": "r²SCAN", "starting_structure": "a calculated one from the Alexandria database"}, "ground_state": {"method": "r²SCAN", "program": "our DFT code", "energy_above_hull_meV_per_atom": 32, "magnetic_order": "none"}, "notes_on_the_results": {"notes": ["Within 1.5 eV of the Fermi level the density of states, per eV and atom and averaged over about 0.1 eV, is highest (0.61) at −1.20 eV. Within 1.5 eV of the Fermi level it is lowest (0.096) at +0.65 eV."]}, "run_times": {"this_property": ["Our DFT code, r²SCAN single point with density of states, 2 runs (9 atoms, 405 k-points, 2,048-point k-mesh for the density of states): 40 to 41 s each on 16 vCPUs (AMD EPYC).", "Of these, the runs added for the analysis of the shells (methods run: r²SCAN) used 11 vCPU-minutes.", "Of these, the runs added for the analysis of the Fermi level (methods run: r²SCAN) used 11 vCPU-minutes.", "A calculation may also rest on runs that weren't added for it."]}}